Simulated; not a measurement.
{"formula": "Mg2AsN3", "space_group": "Cmc2_1", "property": "surface energy and band edges", "of": {"face": "(1 1 0)", "termination": "N, with MgAsN at 0.17 Å beneath it as cut"}, "method": {"name": "r²SCAN on a slab, with HSE06 for the band edges that are marked so", "program": "dft", "known_error": "In our tests on ten faces, ionisation energies were on average 0.4 eV off in HSE06 and 0.8 in r²SCAN, and up to 1.1 and 1.7 too low (MgO), and seven faces' affinities 0.3 and 0.4 eV off on average, and up to 0.9 and 1.2; the surface energy is untested."}, "notes": ["The band edges are the crystal's own, and leave out the face's states in the gap.", "The cut breaks 6.9 As–N (1.84 Å) and 6.9 Mg–N (2.07 Å) bonds per nm², for the two new faces together.", "The slab is bare and stoichiometric. A learned potential (PET-OMat) chose its cut and starting positions, from which r²SCAN relaxed it, with its middle held. A reconstruction may have been missed.", "The remaining notes are on the crystal's structure and ground state.", "The gap in r²SCAN is typically 20 to 30% too narrow, by our tests."], "structure": {"cell": {"a": 9.93, "b": 5.745, "c": 5.036}, "sites": [["Mg", "8b", 0.1661, 0.163, 0], ["As", "4a", 0, 0.3334, 0.5005], ["N", "4a", 0, 0.3675, 0.8674], ["N", "8b", 0.1494, 0.1884, 0.4138]], "relaxed_in": "r²SCAN", "starting_structure": "a calculated one, made by putting other elements into a structure from the Materials Project or the Crystallography Open Database and relaxing it with the learned potential PET-OMat", "slab": {"atoms": 60, "thickness_A": 24.9, "surface_cell": {"a": 5.04, "b": 5.74, "gamma": 90.0}}}, "values": {"surface_energy_J_per_m2": 1.68, "ionisation_energy_eV": 5.86, "electron_affinity_eV": 2.6, "ionisation_energy_hse06_eV": 6.43, "electron_affinity_hse06_eV": 2.32, "gap_at_face_eV": 2.66, "filled_surface_states_above_valence_top_eV": 0.13, "empty_surface_states_below_conduction_bottom_eV": 0.48, "tensile_surface_stress_averaged_over_directions_N_per_m": -1.1, "outer_atoms_move_out_from_slab_middle_A": {"N": -0.07}}, "ground_state": {"method": "r²SCAN", "program": "dft", "energy_above_hull_meV_per_atom": 0, "magnetic_order": "none"}, "run_times": {"this_property": ["The learned potential PET-OMat, first guess at the structure, which DFT may not use (12 atoms): 9 s on 4 vCPUs (AMD EPYC).", "The learned potential PET-OMat, screening and relaxations of candidate slabs, 4 runs (at most 128 atoms): from 81 s (1 face) to 13 min (13 faces) on 16 vCPUs (AMD EPYC), summing to 18 min.", "r²SCAN relaxation in a fixed cell, 6 runs (cell with vacuum): from 14 s (36 atoms, 12 k-points, 4 steps) to 51 s (48 atoms, 8 k-points, 5 steps) on 16 vCPUs (AMD EPYC), summing to 3.0 min.", "r²SCAN single point, 9 runs: from 9 s (12 atoms, 80 k-points) to 46 s (36 atoms, 16 k-points, cell with vacuum) on 4 vCPUs (AMD EPYC), summing to 3.7 min.", "r²SCAN single point, 7 runs: from 15 s (12 atoms, 1,300 k-points) to 89 s (48 atoms, 100 k-points, cell with vacuum) on 16 vCPUs (AMD EPYC), summing to 4.2 min.", "r²SCAN single point with band energies, 3 runs (cell with vacuum): from 61 s (60 atoms, 16 k-points, bands at 28 k-points) to 1.8 min (72 atoms, 12 k-points, bands at 18 k-points) on 16 vCPUs (AMD EPYC), summing to 4.0 min.", "r²SCAN single point with band energies, 2 runs (12 atoms, bands at 1 k-point): 7 s (36 k-points) and 9 s (60 k-points) on 4 vCPUs (AMD EPYC).", "HSE06 single point with band energies (12 atoms, 36 k-points, bands at 3 k-points): 11 s on 16 vCPUs (AMD EPYC).", "HSE06 single point, 3 runs (cell with vacuum): from 2.1 min (36 atoms, 9 k-points) to 12 min (48 atoms, 6 k-points) on 16 vCPUs (AMD EPYC), summing to 18 min.", "Together these used 13 vCPU-hours.", "These runs were for 4 cuts of its faces together."]}}